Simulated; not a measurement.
{"series": "A free film of tetragonal (P4₂/nmc) ZrO2 with (101) faces, 2 layers of cations thick, at its crystal's own lattice, with both faces ended alike", "what_changes": "the ending", "about": "These values are gathered from the members' own records, and the series may have further members that aren't given here. A pair of members is compared in the methods that have both. The methods disagree on it if two put it in opposite orders, each by more than any stated margin, and it's otherwise too close to tell if one is within that margin. Signs are counted likewise. A percentage is null where the mean size is within the margin. Agreement between methods doesn't show that they're right.", "quantities": [{"quantity": "the film's gap, in eV", "methods_and_checks": [{"for": ["bare"], "about": "Single points, in VASP unless another code is named, on r²SCAN+rVV10 structures that the learned potential PET-MAD searched, at 0 K with static nuclei. One-shot HSE06 is HSE06's energy and levels on r²SCAN+rVV10's orbitals, without self-consistency. The crystals' ionisation energies in HSE06, one-shot or self-consistent, against 9 from photoemission on oxides and GaN: 7% off on average (our mark is 10%), and 3 are too large in size; the changes between them are 71% off (mark 50%), and 24 of 27 go the right way. This missed our marks. A search with twice the effort, from another seed, found a lower form, by over 0.02 J/m², in 0 of 40 bare films that keep their phase. The largest gain was 0.00 J/m², or 0% of their mean surface energy. The records give the forms so found, but a film with no such start may have missed as much. One-shot gaps are wider than self-consistent ones by 10% in TiO2, 32% in CeO2, and within 5% of them in our other compounds that had both."}, {"for": ["4 × (H2O taken up) on each face"], "about": "Single points, in VASP unless another code is named, on r²SCAN+rVV10 structures that the learned potential PET-MAD searched, at 0 K with static nuclei. One-shot HSE06 is HSE06's energy and levels on r²SCAN+rVV10's orbitals, without self-consistency. The crystals' ionisation energies in HSE06, one-shot or self-consistent, against 9 from photoemission on oxides and GaN: 7% off on average (our mark is 10%), and 3 are too large in size; the changes between them are 71% off (mark 50%), and 24 of 27 go the right way. This missed our marks. A search with twice the effort, from another seed, found a lower form, by over 0.02 J/m², in 3 of 34 films with an ending or moved ions that keep their phase. The largest gain was 0.09 J/m², or 8% of their mean surface energy. The records give the forms so found, but a film with no such start may have missed as much. With hydrogen on the faces, the levels depend on which of several nearly tied arrangements is lowest. In 33 of our first 94 watered films with several forms, those within 0.1 eV of each other differed by over 0.5 eV in the vacuum's step, and by up to 1.9 eV, or 30% of an ionisation energy. One-shot gaps are wider than self-consistent ones by 10% in TiO2, 32% in CeO2, and within 5% of them in our other compounds that had both."}, {"for": ["4 × (O replaced by 2 F) on each face"], "about": "Single points, in VASP unless another code is named, on r²SCAN+rVV10 structures that the learned potential PET-MAD searched, at 0 K with static nuclei. One-shot HSE06 is HSE06's energy and levels on r²SCAN+rVV10's orbitals, without self-consistency. The crystals' ionisation energies in HSE06, one-shot or self-consistent, against 9 from photoemission on oxides and GaN: 7% off on average (our mark is 10%), and 3 are too large in size; the changes between them are 71% off (mark 50%), and 24 of 27 go the right way. This missed our marks. A search with twice the effort, from another seed, found a lower form, by over 0.02 J/m², in 3 of 34 films with an ending or moved ions that keep their phase. The largest gain was 0.09 J/m², or 8% of their mean surface energy. The records give the forms so found, but a film with no such start may have missed as much. One-shot gaps are wider than self-consistent ones by 10% in TiO2, 32% in CeO2, and within 5% of them in our other compounds that had both."}], "members": [{"member": "bare", "r²SCAN+rVV10": 4.34, "one-shot HSE06": 5.58, "HSE06": 5.46}, {"member": "4 × (H2O taken up) on each face", "r²SCAN+rVV10": 4.95, "one-shot HSE06": 5.87, "HSE06": 5.78}, {"member": "4 × (O replaced by 2 F) on each face", "note": "It has left its phase, as it was cut.", "r²SCAN+rVV10": 5.28, "one-shot HSE06": 6.61, "HSE06": 6.51}], "agreement": {"margin": 0.05, "all methods": {"on_each_member's_sign": {"agree": 3, "disagree": 0}, "on_each_pair's_order": {"agree": 3, "disagree": 0}}, "one-shot HSE06 against r²SCAN+rVV10": {"on_each_member's_sign": {"agree": 3, "disagree": 0}, "on_each_pair's_order": {"agree": 3, "disagree": 0}, "mean_difference": 1.16, "mean_absolute_difference_as_percent_of_the_mean_size": 24.0, "mean_absolute_difference_in_changes_between_members_as_percent_of_their_mean_size": 43.6}, "HSE06 against r²SCAN+rVV10": {"on_each_member's_sign": {"agree": 3, "disagree": 0}, "on_each_pair's_order": {"agree": 3, "disagree": 0}, "mean_difference": 1.06, "mean_absolute_difference_as_percent_of_the_mean_size": 21.8, "mean_absolute_difference_in_changes_between_members_as_percent_of_their_mean_size": 42.6}}}, {"quantity": "the crystal's ionisation energy through the film's faces, as their mean, in eV", "methods_and_checks": [{"for": ["bare"], "about": "Single points, in VASP unless another code is named, on r²SCAN+rVV10 structures that the learned potential PET-MAD searched, at 0 K with static nuclei. One-shot HSE06 is HSE06's energy and levels on r²SCAN+rVV10's orbitals, without self-consistency. The crystals' ionisation energies in HSE06, one-shot or self-consistent, against 9 from photoemission on oxides and GaN: 7% off on average (our mark is 10%), and 3 are too large in size; the changes between them are 71% off (mark 50%), and 24 of 27 go the right way. This missed our marks. A search with twice the effort, from another seed, found a lower form, by over 0.02 J/m², in 0 of 40 bare films that keep their phase. The largest gain was 0.00 J/m², or 0% of their mean surface energy. The records give the forms so found, but a film with no such start may have missed as much. One-shot gaps are wider than self-consistent ones by 10% in TiO2, 32% in CeO2, and within 5% of them in our other compounds that had both."}, {"for": ["4 × (H2O taken up) on each face"], "about": "Single points, in VASP unless another code is named, on r²SCAN+rVV10 structures that the learned potential PET-MAD searched, at 0 K with static nuclei. One-shot HSE06 is HSE06's energy and levels on r²SCAN+rVV10's orbitals, without self-consistency. The crystals' ionisation energies in HSE06, one-shot or self-consistent, against 9 from photoemission on oxides and GaN: 7% off on average (our mark is 10%), and 3 are too large in size; the changes between them are 71% off (mark 50%), and 24 of 27 go the right way. This missed our marks. A search with twice the effort, from another seed, found a lower form, by over 0.02 J/m², in 3 of 34 films with an ending or moved ions that keep their phase. The largest gain was 0.09 J/m², or 8% of their mean surface energy. The records give the forms so found, but a film with no such start may have missed as much. With hydrogen on the faces, the levels depend on which of several nearly tied arrangements is lowest. In 33 of our first 94 watered films with several forms, those within 0.1 eV of each other differed by over 0.5 eV in the vacuum's step, and by up to 1.9 eV, or 30% of an ionisation energy. One-shot gaps are wider than self-consistent ones by 10% in TiO2, 32% in CeO2, and within 5% of them in our other compounds that had both."}, {"for": ["4 × (O replaced by 2 F) on each face"], "about": "Single points, in VASP unless another code is named, on r²SCAN+rVV10 structures that the learned potential PET-MAD searched, at 0 K with static nuclei. One-shot HSE06 is HSE06's energy and levels on r²SCAN+rVV10's orbitals, without self-consistency. The crystals' ionisation energies in HSE06, one-shot or self-consistent, against 9 from photoemission on oxides and GaN: 7% off on average (our mark is 10%), and 3 are too large in size; the changes between them are 71% off (mark 50%), and 24 of 27 go the right way. This missed our marks. A search with twice the effort, from another seed, found a lower form, by over 0.02 J/m², in 3 of 34 films with an ending or moved ions that keep their phase. The largest gain was 0.09 J/m², or 8% of their mean surface energy. The records give the forms so found, but a film with no such start may have missed as much. One-shot gaps are wider than self-consistent ones by 10% in TiO2, 32% in CeO2, and within 5% of them in our other compounds that had both."}], "members": [{"member": "bare", "r²SCAN+rVV10": 7.61, "one-shot HSE06": 8.33, "HSE06": 8.31}, {"member": "4 × (H2O taken up) on each face", "r²SCAN+rVV10": 6.02, "one-shot HSE06": 6.73, "HSE06": 6.73}, {"member": "4 × (O replaced by 2 F) on each face", "note": "It has left its phase, as it was cut."}], "agreement": {"margin": 0.05, "all methods": {"on_each_member's_sign": {"agree": 2, "disagree": 0}, "on_each_pair's_order": {"agree": 1, "disagree": 0}}, "one-shot HSE06 against r²SCAN+rVV10": {"on_each_member's_sign": {"agree": 2, "disagree": 0}, "on_each_pair's_order": {"agree": 1, "disagree": 0}, "mean_difference": 0.715, "mean_absolute_difference_as_percent_of_the_mean_size": 10.5, "mean_absolute_difference_in_changes_between_members_as_percent_of_their_mean_size": 0.6}, "HSE06 against r²SCAN+rVV10": {"on_each_member's_sign": {"agree": 2, "disagree": 0}, "on_each_pair's_order": {"agree": 1, "disagree": 0}, "mean_difference": 0.705, "mean_absolute_difference_as_percent_of_the_mean_size": 10.3, "mean_absolute_difference_in_changes_between_members_as_percent_of_their_mean_size": 0.6}}}, {"quantity": "the mean surface stress, in N/m", "methods_and_checks": [{"for": ["bare"], "about": "Single points, in VASP unless another code is named, on r²SCAN+rVV10 structures that the learned potential PET-MAD searched, at 0 K with static nuclei. One-shot HSE06 is HSE06's energy and levels on r²SCAN+rVV10's orbitals, without self-consistency. It hasn't been checked against measurements. A search with twice the effort, from another seed, found a lower form, by over 0.02 J/m², in 0 of 40 bare films that keep their phase. The largest gain was 0.00 J/m², or 0% of their mean surface energy. The records give the forms so found, but a film with no such start may have missed as much."}, {"for": ["4 × (H2O taken up) on each face", "4 × (O replaced by 2 F) on each face"], "about": "Single points, in VASP unless another code is named, on r²SCAN+rVV10 structures that the learned potential PET-MAD searched, at 0 K with static nuclei. One-shot HSE06 is HSE06's energy and levels on r²SCAN+rVV10's orbitals, without self-consistency. It hasn't been checked against measurements. A search with twice the effort, from another seed, found a lower form, by over 0.02 J/m², in 3 of 34 films with an ending or moved ions that keep their phase. The largest gain was 0.09 J/m², or 8% of their mean surface energy. The records give the forms so found, but a film with no such start may have missed as much."}], "members": [{"member": "bare", "r²SCAN+rVV10": 5.15}, {"member": "4 × (H2O taken up) on each face", "r²SCAN+rVV10": 0.09}, {"member": "4 × (O replaced by 2 F) on each face", "note": "It has left its phase, as it was cut."}]}]}